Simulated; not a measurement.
{"formula": "Cd0.233Mg0.767CN2", "space_group": "R-3m", "property": "random alloy", "of": {"alloy": "Cd1-xMgxCN2", "x": 0.767}, "method": {"name": "r²SCAN on a special quasirandom cell of 120 atoms, at 0 K and without the entropy of mixing; the gap is HSE06's without spin–orbit coupling, self-consistent on one k-point, plus what a dense mesh adds in the end members, and with degenerate band edges averaged", "program": "The DFT code, and icet 4.0 for the arrangement", "known_error": "In our tests on crystals other than halides to which it gave 4 to 6 eV, HSE06 missed 14 measured band gaps by 0.4 eV on average, nearly always too narrow, and 28 edges of absorption by as much, either way."}, "notes": ["The distances are means over each shared site's 6 nearest atoms.", "The formation energy is relative to hcp Mg, hcp Cd, graphite and N₂ molecules.", "Coordinates of k are in the reciprocal axes of the conventional cell."], "values": {"band_gap_eV": 4.46, "band_gap_with_spin_orbit_eV": 4.46, "gap_type": null, "bowing_at_this_x_eV": null, "end_members_gaps_in_this_structure_eV": {"CdCN2": 3.63, "MgCN2": 5.08}, "mixing_energy_meV_per_atom": 6.4, "interaction_parameter_eV_per_shared_site": 0.143, "formation_energy_eV_per_atom": -0.576, "density_g_per_cm3": 3.09, "volume_Å3_per_atom": 11.39, "volume_above_vegards_law_percent": 0.1, "mean_nearest_neighbour_distances_Å": {"Cd–N": 2.35, "Mg–N": 2.21}}, "structure": {"cell": {"a": 3.331, "c": 14.229}, "sites": [[{"Cd": 0.233, "Mg": 0.767}, "3a", 0, 0, 0], ["C", "3b", 0, 0, 0.5], ["N", "6c", 0, 0, 0.4142]], "relaxed_in": "r²SCAN", "starting_structure": "one between the relaxed CdCN2 and MgCN2, both begun in the structure of CdCN2, which is a measured one from the Crystallography Open Database"}, "ground_state": {"method": "r²SCAN", "program": "dft", "energy_above_hull_meV_per_atom": 6}, "notes_on_the_results": {"notes": ["The valence top has only 18% of its weight at zone-boundary point k = (0, 0.5, 1), unlike an end member's, so the gap counts as neither direct nor indirect. It may be narrower in a larger cell.", "The bowing has no value, since a band edge is unlike the end members'. Taken as they stand, the gaps would give 3.38 eV.", "That figure is of the gap from zone-boundary point k = (0, 0.5, 1) to zone-boundary point k = (0.5, 0, 0.5), which is 3.63 eV in CdCN2 and 5.50 in MgCN2.", "The structure is the supercell's average, in CdCN2's symmetry, and the atoms lie up to 0.21 Å from its sites. A learned potential took the relaxation's first steps, and DFT finished it."]}, "run_times": {"this_property": ["r²SCAN single point, 2 runs (4 atoms): 4 s (864 k-points) and 5 s (196 k-points, spin-polarised) on 4 vCPUs.", "r²SCAN relaxation (4 atoms, 196 k-points, 5 steps): 5 s on 4 vCPUs (Intel Xeon 6975P-C).", "r²SCAN single point with band energies, 3 runs (4 atoms, 196 k-points): from 6 s (bands at 21 k-points) to 8 s (bands at 150 k-points) on 4 vCPUs (Intel Xeon), summing to 20 s.", "The learned potential PET-MAD, first guess at the structure, which DFT may not use (4 atoms): 13 s on 4 vCPUs (AMD EPYC).", "r²SCAN single point, 5 runs (4 atoms): from 6 s (196 k-points, spin-polarised) to 8 s (240 k-points) on 4 vCPUs (Intel Xeon), summing to 32 s.", "r²SCAN relaxation, 3 runs (4 atoms, 196 k-points): from 5 s (2 steps) to 8 s (6 steps) on 4 vCPUs (Intel Xeon), summing to 21 s.", "r²SCAN relaxation (120 atoms, 2×2×2 k-mesh, 4 steps): 79 s on 16 vCPUs (Intel Xeon).", "r²SCAN single point with band energies, 5 runs (4 atoms): from 4 s (196 k-points, bands at 39 k-points) to 7 s (196 k-points, bands at 150 k-points) on 4 vCPUs (Intel Xeon), summing to 24 s.", "r²SCAN single point with band energies (120 atoms, 1 k-point, bands at 11 k-points): 40 s on 16 vCPUs (Intel Xeon).", "The learned potential PET-MAD, relaxations of the shaken end members, with the choice of their supercell (120 atoms): 60 s on 4 vCPUs (AMD EPYC).", "HSE06 single point with band energies, 4 runs (4 atoms, bands at 5 k-points): from 4 s (196 k-points) to 11 s (30 k-points) on 16 vCPUs, summing to 26 s.", "icet and the learned potential PET-MAD, search for a special quasirandom structure, and its relaxation to start DFT from (120 atoms): 79 s on 4 vCPUs (AMD EPYC).", "r²SCAN+SOC single point with band energies, 2 runs (4 atoms, 30 k-points, bands at 5 k-points): 6 to 7 s each on 4 vCPUs (Intel Xeon).", "HSE06 single point with unfolded bands (120 atoms, 1 k-point, bands at 5 k-points): 30 min on 16 vCPUs (Intel Xeon).", "Together these used 9.0 vCPU-hours.", "Its runs, timed or not, include those on its pure end members."]}}